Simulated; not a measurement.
{"film": "amorphous InGaZnO₄", "defect": "one added H", "method": "Plane-wave PAW DFT in VASP 6.6.1, with the potentials In_d, Ga_d_GW, Zn, O and H, at 450 eV, in a periodic amorphous cell of about 72 metal atoms, made self-consistent at the one k-point (¼, ¼, ¼). Each run begins with a rough one in PBEsol, which in a charged cell gives a BRMIX warning, as it starts from neutral atoms. Every run is a single point at a structure that r²SCAN relaxed in our DFT code, in a cell that a learned potential had quenched. A defect's structure is a minimum from a search about one site. It needn't be the lowest there, nor its charge the stable one. The cell has one defect for about 100 O, and a uniform background cancels any charge. Its O are matched to the perfect film's by the least movement, which also names any vacant site, and a distance from the defect is from the nearest of that site and its H. r²SCAN and LAK are meta-GGAs, and HSE06 is a screened hybrid. A shift is a core electron's binding energy, as XPS sees it, less its element's mean in the perfect cell. An initial-state shift has no hole, and is that of the depth of r²SCAN's 1s level, for the metals too. A shift with the hole comes from the cost in total energy of taking an electron from one atom's O 1s, In 3d, Ga 2p or Zn 2p shell and out of the cell, while the valence electrons relax, without spin, and the atoms and the other core electrons are held. That cost less the 1s level's depth is set against its mean over eight O, or two atoms of that metal, drawn at random from the perfect cell, and the difference is added to the initial-state shift. A defect's cell is aligned with the perfect one on the levels of the half of the atoms that lie furthest from the defect. The atoms described are any hydroxyl's O, the nearest metal to any H on metal and, where electrons are trapped, the nearby metal or pair of metals whose spheres gain most s electrons in r²SCAN. Beside an H, those must also match the metals that hold the electrons in our DFT code. If that leaves no O or no metal, the most changed one is added, which is that within 4 Å whose 1s level the defect moves most, up or down. In, Ga and Zn count as bonded to O within 2.65, 2.35 and 2.5 Å, and to H within 2.45, 2.2 and 2.25, and H to O within 1.3.", "film's_making": "The film is modelled by 8 cubic, periodic and stoichiometric cells of 168 atoms, with no surface and no hydrogen of their own. A learned potential cooled each from a melt, at 10 K/ps from 1,900 to 700 K, at no pressure. r²SCAN relaxed the cells to zero pressure, though a cube keeps a shear stress of about 1 GPa, and aged them: it put a vacancy (neutral, and +2) or a proton at each O, or a hydride beside each metal atom, relaxed, undid that and relaxed again, and kept any form that was over 0.04 eV lower with no O–O or metal–metal bond. A wider search can still find lower ones. A sputtered or ALD film isn't made so, and its structure may differ.", "known_errors": "An initial-state shift can have the wrong sign beside a defect: in our first 450 or so defects, r²SCAN's hole added 0.4 to 1.0 eV at a hydroxyl, and took 0.3 to 1.0 eV from a metal with trapped electrons, 0.2 ± 0.1 from a hydride's metal and 0.1 ± 0.2 from an O beside a vacancy. Beside a charged defect that was alone, with no free carriers, the shifts would be roughly 0.2 eV higher for each positive charge and lower for each negative one, which can be 100% of them, and that isn't added. The few drawn atoms leave the zero of the shifts with a hole unsure by about 0.04 eV, or 8% of a shift of 0.5 eV. In five defects' cells, a cutoff of 600 eV or four k-points moved r²SCAN's shifts by at most 0.01 eV, or 2% of their mean size. Between gases, such shifts were within about 5% of those of PySCF with all electrons, though each metal had only two or three gases. No larger cell was tried, and no second code has repeated a film.", "lab_check": "Against hydroxyls' measured O 1s shifts in eight crystalline hydroxides and oxyhydroxides, r²SCAN's were 14% (0.16 eV) off on average, mostly too small, which passes our bar of 25%. LAK's and HSE06's were 12% off. In amorphous InGaZnO₄, ZnGa₂O₄ and ZnAl₂O₄, seven separations of O 1s from a metal's line, less the same in that metal's own oxide, were 92% (0.23 eV) off in r²SCAN, which misses that bar, though the sources themselves scatter by 0.1 to 0.3 eV. The shifts of metal–metal bonds in GaSe and InSe had the right sign and were 33% too small, but are too few for a test. No shift at a vacancy or a hydride was checked.", "series": "XPS shifts: added H atoms in amorphous InGaZnO₄", "cell": {"name": "cell 8, site 101", "atoms_with_no_defect": "In24 Ga24 Zn24 O96", "side_Å": 12.92, "film's_density_g/cm³": 5.84}, "charge": "−1", "hydrogen_is": "H on metal", "atoms_within_4_Å_of_the_defect_or_described_below,_by_their_numbers_in_this_cell,_xyz_in_Å": "H 168: 0.00 0.00 0.00; Ga 40: 0.20 1.55 0.07; In 16: -0.97 -1.36 1.19; O 76: -0.17 -2.40 -0.64; O 119: -2.47 0.07 0.64; O 80: 1.27 1.77 -1.44; O 115: 1.04 -1.16 2.11; In 22: 1.11 -0.06 -2.47; O 147: 2.48 -0.78 -0.97; O 101: 0.62 2.16 1.73; O 74: -1.14 2.64 -0.75; Zn 69: 0.86 0.69 3.06; In 21: 2.98 -1.09 1.14; O 83: -1.02 -0.24 3.27; O 100: -0.81 0.51 -3.31; Ga 24: -3.37 -0.32 -0.88; O 99: -2.78 -1.82 -1.73; Ga 44: 1.37 -3.42 -0.71; In 11: -2.90 2.62 0.39; In 13: -1.00 -2.75 -2.65; O 118: 2.33 -3.10 0.86", "about_this_form": ["The perfect film here is a lower form of the cell, to which the search for this defect led, though the drawn atoms are the first form's.", "This form came from a search for H on metal, which usually isn't the lowest at this charge: in r²SCAN a hydroxyl beside a metal–metal bond is often lower."], "atoms": [{"line": "O 1s of atom 119", "is": "the most changed O within 4 Å", "neighbours_(and_how_many_O_each_metal_has)": "Ga at 1.81 Å (4 O), In at 2.14 Å (5 O), In at 2.60 Å (6 O)", "from_the_defect_Å": 2.55, "in_the_perfect_film": "Ga at 1.92 Å (4 O), Ga at 1.92 Å (4 O), In at 2.17 Å (6 O)", "moved_from_there_Å": 0.96, "initial-state_shift_in_r²SCAN_eV": -0.67, "of_which_the_change_from_the_perfect_film_eV": -1.11, "shift_with_the_hole_eV": {"r²SCAN": -0.87, "LAK": -0.85, "HSE06": -0.9}}, {"line": "Ga 2p of atom 40", "is": "the nearest metal to an H on metal", "neighbours": "O at 1.82, 1.87 and 1.91 Å; H at 1.57 Å; nearest metal In at 2.91 Å", "from_the_defect_Å": 1.57, "in_the_perfect_film": "O at 1.82, 1.86, 1.86 and 1.92 Å; nearest metal In at 2.97 Å", "moved_from_there_Å": 0.51, "initial-state_shift_in_r²SCAN_eV": -0.19, "of_which_the_change_from_the_perfect_film_eV": 0.07, "shift_with_the_hole_eV": {"r²SCAN": -0.35, "LAK": -0.4, "HSE06": -0.38}}], "other_atoms_within_4_Å": {"columns": "the atom (and its neighbours), its distance from the defect in Å, its initial-state shift in r²SCAN, and the change in that from the perfect film, in eV", "rows": ["In 16 (5 O and 1 H, was 6 O) 2.06 0.31 -0.08", "O 76 (In2Ga) 2.49 -0.18 -0.16", "O 80 (In2Ga) 2.61 -0.61 -0.08", "O 115 (In3Zn) 2.62 -0.24 -0.12", "In 22 (5 O) 2.71 0.27 0.10", "O 147 (In2Ga) 2.78 -0.14 0.02", "O 101 (GaZn2) 2.84 -0.38 0.09", "O 74 (In3Ga, was In2Ga) 2.97 -0.02 0.40", "Zn 69 (5 O) 3.25 -0.07 0.13", "In 21 (6 O) 3.37 -0.35 0.04", "O 83 (InGaZn2) 3.43 -0.06 -0.04", "O 100 (In2Ga) 3.44 0.06 0.11", "Ga 24 (4 O) 3.50 0.03 -0.84", "O 99 (In2Ga) 3.74 -0.37 -0.17", "Ga 44 (5 O) 3.75 0.24 0.05", "In 11 (6 O, was 5 O) 3.93 -0.20 0.02", "In 13 (6 O, was 5 O) 3.95 0.04 -0.03", "O 118 (In2Ga2) 3.98 -0.13 0.07"]}, "initial-state_shifts_in_r²SCAN_of_the_cell's_96_O": {"mean_change_from_the_perfect_film_of_the_11_within_4_Å_eV": -0.09, "greatest_eV": {"here": 0.97, "at_the_same_sites_in_the_perfect_film": 0.99}, "number_over_+0.8_eV": {"here": 4, "at_the_same_sites_in_the_perfect_film": 3}}, "rough_addition_to_the_shifts_beside_the_defect_if_it_were_alone,_with_no_background_or_free_carriers,_as_a_point_charge_in_the_film's_calculated_static_permittivity_eV": -0.2, "mean_seconds_for_one_hole_on_16_vCPUs,_with_the_last_two_starting_from_r²SCAN's_orbitals": {"the start in PBEsol": 248, "r²SCAN": 353, "LAK": 448, "HSE06": 2496}, "run_times": ["r²SCAN ground state, with core levels and field gradients, in VASP, 2 runs (168 to 169 atoms): 531 to 638 s each on 16 vCPUs (AMD EPYC, Intel Xeon).", "single points with a core hole in r²SCAN, then LAK, then HSE06, in VASP, 2 runs (169 atoms): 3,279 to 3,817 s each on 16 vCPUs (Intel Xeon).", "LAK ground state, with core levels and field gradients, in VASP (169 atoms): 1,016 s on 16 vCPUs (AMD EPYC).", "HSE06 ground state, with core levels and field gradients, in VASP (169 atoms): 3,538 s on 16 vCPUs (AMD EPYC)."]}